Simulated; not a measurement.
{"formula": "Li2AgSn2", "space_group": "I4_1/amd", "property": "Seebeck coefficient against doping and temperature", "of": {"carriers": "electrons"}, "method": {"name": "Boltzmann equation at a constant relaxation time, on r²SCAN's bands with spin–orbit coupling", "program": "The DFT code and BoltzTraP2 26.3.1", "known_error": "In our tests on six undoped semimetals at 300 K, it had the wrong sign in four, and missed the measured coefficients by 9 to 177 μV/K. In later tests with the DFT code on ScAs and WSi₂, whose bands overlap by over 1 eV, it had the right signs, and missed their small coefficients by up to 7 μV/K. Our only test on a doped crystal whose bands overlap by over 0.1 eV in r²SCAN was Cu₃SbSe₄, which is really a semiconductor, and there it missed measured coefficients by up to 340 μV/K. Our checks add no k-points between the lines that a note describes, so a value can occasionally be off by several times what they show, above all where many bands cross near an edge, as in a supercell."}, "notes": ["Each mass is that of one parabolic band with as many electrons and the same conductivity or Seebeck coefficient. Those are of the electrons alone, and count the undoped crystal's own among them. The Seebeck mass is null where no such band was found.", "The values without an axis are for grains of all orientations side by side.", "While one sign of carrier conducts, the coefficient depends on how the relaxation time changes with energy, and not on its length. The second set of values has scattering in proportion to the density of states, which in doped crystals missed measurements by more, nearly always falling short, and sometimes had the wrong sign. Among undoped semimetals it had the measured sign in CoSi, NbP, NbAs, TaAs and ScAs, but on r²SCAN's bands not in Fe₂VAl.", "Doping only moves the Fermi level in the static crystal's bands, which is crude at 10²¹ per cm³. Phonon drag and polarons are left out, and whether the crystal can be so doped or so heated isn't calculated."], "caution": "Some of these results are doubtful; see the notes after them.", "structure": {"origin_choice": 2, "cell": {"a": 4.57, "c": 20.14}, "sites": [["Li", "8e", 0, 0.25, 0.0502], ["Ag", "4a", 0, 0.75, 0.125], ["Sn", "8e", 0, 0.25, 0.2035]], "relaxed_in": "r²SCAN", "starting_structure": "a calculated one from the Materials Project"}, "values": {"net_doping_per_cm3": [1e+18, 1e+19, 1e+20, 1e+21], "seebeck_coefficient_microvolt_per_K": {"300 K": [6, 6, 5, 5], "600 K": [10, 10, 10, 10], "900 K": [14, 14, 14, 15]}, "seebeck_coefficient_with_scattering_by_density_of_states_microvolt_per_K": {"300 K": [-9, -9, -9, -2], "600 K": [-11, -11, -11, -7], "900 K": [-12, -12, -12, -9]}, "seebeck_coefficient_by_axis_microvolt_per_K": {"a": {"300 K": [5, 5, 5, 4], "600 K": [9, 9, 9, 8], "900 K": [13, 13, 13, 13]}, "c": {"300 K": [8, 8, 8, 8], "600 K": [14, 14, 14, 15], "900 K": [19, 19, 19, 21]}}, "conductivity_over_relaxation_time_1e18_per_ohm_m_s": {"300 K": [380, 380, 380, 360], "600 K": [380, 380, 380, 360], "900 K": [380, 380, 380, 360]}, "conductivity_over_relaxation_time_by_axis_1e18_per_ohm_m_s": {"a": {"300 K": [440, 440, 430, 410], "600 K": [440, 440, 430, 410], "900 K": [440, 440, 430, 410]}, "c": {"300 K": [280, 280, 280, 250], "600 K": [280, 280, 280, 250], "900 K": [280, 280, 270, 250]}}, "undoped_seebeck_coefficient_microvolt_per_K": {"300 K": 6, "600 K": 10, "900 K": 14}, "undoped_seebeck_coefficient_with_scattering_by_density_of_states_microvolt_per_K": {"300 K": -9, "600 K": -11, "900 K": -12}, "undoped_seebeck_coefficient_by_axis_microvolt_per_K": {"a": {"300 K": 5, "600 K": 9, "900 K": 13}, "c": {"300 K": 8, "600 K": 14, "900 K": 19}}, "undoped_conductivity_over_relaxation_time_1e18_per_ohm_m_s": {"300 K": 380, "600 K": 380, "900 K": 380}, "undoped_conductivity_over_relaxation_time_by_axis_1e18_per_ohm_m_s": {"a": {"300 K": 440, "600 K": 440, "900 K": 440}, "c": {"300 K": 280, "600 K": 280, "900 K": 280}}, "undoped_carriers_of_each_sign_per_cm3": {"300 K": 4.2e+21, "600 K": 4.2e+21, "900 K": 4.2e+21}, "fermi_level_above_the_conduction_band_bottom_eV": {"300 K": [2.06, 2.06, 2.07, 2.17], "600 K": [2.07, 2.07, 2.07, 2.17], "900 K": [2.07, 2.07, 2.08, 2.17]}, "conductivity_mass_in_electron_masses": {"300 K": [0.94, 0.94, 0.94, 0.96], "600 K": [0.94, 0.94, 0.94, 0.96], "900 K": [0.95, 0.95, 0.95, 0.97]}, "seebeck_mass_in_electron_masses": {"300 K": [null, null, null, null], "600 K": [0.33, 0.33, 0.33, 0.32], "900 K": [0.33, 0.33, 0.32, 0.31]}, "overlap_of_these_bands_eV": 3.54}, "ground_state": {"method": "r²SCAN", "program": "dft", "energy_above_hull_meV_per_atom": 0, "magnetic_order": "none"}, "notes_on_the_results": {"notes": ["The undoped crystal's own electrons and holes change the coefficient by 10 μV/K or more up to 10²¹ per cm³ at 300 K, up to 10²¹ at 600 K and up to 10²¹ at 900 K, and the second set's often at heavier doping and lower temperature too. Those values, of which some even have their sign reversed, hang on the overlap, and on giving electrons and holes the same relaxation time. r²SCAN can close a real gap.", "The bands have an overlap of 3.54 eV, against an overlap of 3.68 eV without spin–orbit coupling. A narrow gap or an overlap can change much with the method, and these results with it.", "Within 0.3 eV of their bottom, the conduction bands have minima at the zone-boundary point k = (0.5, 0.5, 0.5) (2 valleys). Here k is in the reciprocal axes of the conventional cell. Valleys with a barrier of under 15 meV between them count as one. Where two bands cross, the interpolation can make the crossing look like a valley.", "The sums count the calculated bands' states within 1.2 eV of the band edges, with BoltzTraP2's limit on the Fermi function's argument (fd._FD_XMAX) set to 60. For the second set, our script finds the mean squared velocity at each energy in bins of 0.005 meV, on up to eight randomly shifted k-meshes.", "BoltzTraP2 interpolated the bands from 2,037 k-points that symmetry leaves distinct, and misses further points in and around the overlap by about 3 meV. The crystal's lattice planes lie up to 10.1 Å apart, so each k-point near a band edge was put on a line of 12 across the zone, at right angles to those planes. As a check, the sums were repeated with lines of half as many, and with a Fourier series that is smoother from one line to the next, and on a coarser mesh of the interpolated bands, each time with other random shifts. That changes the given tables of Seebeck coefficients and conductivities by 1% or less, with a coefficient's size taken as at least 86 μV/K and at most 500.", "If the real crystal has a gap, even HSE06 may leave it too narrow or closed, since the structure was relaxed without one, which can move the bonds that set it.", "The undoped values hang on the overlap, and the coefficient above all on the assumption that electrons and holes have the same relaxation time. At 300, 600 and 900 K the two sets disagree even in its sign, so the bands alone don't settle it.", "No doping that was calculated gives the coefficient the carriers' own sign, so they have no power factor."]}, "run_times": {"this_property": ["r²SCAN+SOC single point with band energies, 4 runs (10 atoms, 243 k-points): from 14 s (bands at 30 k-points) to 47 s (bands at 258 k-points) on 16 vCPUs (AMD EPYC), summing to 2.3 min.", "r²SCAN+SOC single point with band energies, 6 runs (10 atoms, 243 k-points): from 71 s (bands at 226 k-points) to 3.0 min (bands at 225 k-points) on 16 vCPUs (Intel Xeon), summing to 11 min.", "BoltzTraP2, band interpolation and Boltzmann transport, 4 runs (10 atoms, 12 bands): from 66 s to 2.7 min (both of those: 2,037 irreducible k-points) on 4 vCPUs (Intel Xeon), summing to 7.4 min.", "BoltzTraP2, band interpolation and search for valleys (10 atoms, 12 bands, 689 irreducible k-points): 13 s on 4 vCPUs (Intel Xeon).", "Together these used 4.2 vCPU-hours."]}}